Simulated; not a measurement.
{"formula": "C8H5NiS3Se2", "space_group": "P2_1", "property": "electric field gradients and quadrupole couplings", "method": {"name": "r²SCAN+rVV10", "program": "our DFT code", "known_error": "In our tests on 74 crystals, none a known magnet or with a U, 83 quadrupole couplings lay typically 10% from the measured ones, but small ones can be far off, and in four salts with nearly degenerate d orbitals Fe's Mössbauer splittings were mostly 1.6 to 3 times too large."}, "notes": ["The gradients are for atoms at rest. Vzz is the tensor's principal value of largest size. A coupling is the size of eQVzz/h, for the isotope's tabulated quadrupole moment Q (Stone, IAEA, INDC(NDS)-0833, 2021). A site's number counts its element's sites in the structure's order.", "The gradient at Ni is less sure than the known error says. In our repeats of gradients over 0.3 × 10²¹ V/m² that passed our other checks, our DFT code's and VASP's sizes differed by over a quarter at 17 of 48 sites of Ni and 12 of 44 of Ir, against 4% of all others.", "The gradients are those of the magnetic state, whose order, uneven filling of the orbitals or slight distortion can give a site a gradient or an asymmetry that the structure's symmetry forbids. Where it makes a site's atoms differ, the largest is given. An NQR line leaves out the hyperfine field of that order, which would split it.", "Our tests had no ²H. Where water or a CH₃, NH₃ or NH₄ group turns, a measured coupling is an average, and can be far smaller.", "The remaining notes are on the crystal's structure and ground state.", "Without a U, the gap in r²SCAN+rVV10 of a compound with moments on an open d shell can be several times too narrow.", "r²SCAN+rVV10 can choose the wrong magnetic order, or give one to a crystal that really has none."], "caution": "Some of these results are doubtful; see the notes after them.", "values": {"sites": {"Ni": {"Vzz_1e21_V_per_m2": 11.8, "asymmetry": 0.94, "isotope": "61Ni", "quadrupole_coupling_size_MHz": 46.2, "highest_NQR_line_MHz": 26.3}, "C1": {"Vzz_1e21_V_per_m2": 2.65, "asymmetry": 0.32}, "C2": {"Vzz_1e21_V_per_m2": 2.95, "asymmetry": 0.3}, "C3": {"Vzz_1e21_V_per_m2": 2.98, "asymmetry": 0.24}, "C4": {"Vzz_1e21_V_per_m2": 1.31, "asymmetry": 0.86}, "C5": {"Vzz_1e21_V_per_m2": 2.63, "asymmetry": 0.29}, "C6": {"Vzz_1e21_V_per_m2": 3.18, "asymmetry": 0.22}, "C7": {"Vzz_1e21_V_per_m2": 1.39, "asymmetry": 0.72}, "C8": {"Vzz_1e21_V_per_m2": -1.84, "asymmetry": 0.38}, "H1": {"Vzz_1e21_V_per_m2": 2.9, "asymmetry": 0.04, "isotope": "2H", "quadrupole_coupling_size_MHz": 0.2, "highest_NQR_line_MHz": 0.152}, "H2": {"Vzz_1e21_V_per_m2": 2.87, "asymmetry": 0.04, "isotope": "2H", "quadrupole_coupling_size_MHz": 0.199, "highest_NQR_line_MHz": 0.151}, "H3": {"Vzz_1e21_V_per_m2": 2.91, "asymmetry": 0.04, "isotope": "2H", "quadrupole_coupling_size_MHz": 0.201, "highest_NQR_line_MHz": 0.153}, "H4": {"Vzz_1e21_V_per_m2": 2.88, "asymmetry": 0.06, "isotope": "2H", "quadrupole_coupling_size_MHz": 0.199, "highest_NQR_line_MHz": 0.152}, "H5": {"Vzz_1e21_V_per_m2": 2.89, "asymmetry": 0.04, "isotope": "2H", "quadrupole_coupling_size_MHz": 0.2, "highest_NQR_line_MHz": 0.152}, "Se1": {"Vzz_1e21_V_per_m2": 40.0, "asymmetry": 0.47}, "Se2": {"Vzz_1e21_V_per_m2": 40.2, "asymmetry": 0.49}, "S1": {"Vzz_1e21_V_per_m2": 17.8, "asymmetry": 0.65, "Vzz_axis": "at 39° to its shortest bond (to C)", "isotope": "33S", "quadrupole_coupling_size_MHz": 29.9, "highest_NQR_line_MHz": 16.0}, "S2": {"Vzz_1e21_V_per_m2": 17.8, "asymmetry": 0.64, "Vzz_axis": "at 39° to its shortest bond (to C)", "isotope": "33S", "quadrupole_coupling_size_MHz": 29.8, "highest_NQR_line_MHz": 15.9}, "S3": {"Vzz_1e21_V_per_m2": 18.7, "asymmetry": 0.88, "Vzz_axis": "towards a neighbouring C", "isotope": "33S", "quadrupole_coupling_size_MHz": 31.4, "highest_NQR_line_MHz": 17.6}}}, "structure": {"cell": {"a": 5.935, "b": 7.896, "c": 11.787, "beta": 98.74}, "sites": [["Ni", "2a", 0.0366, 0.0028, 0.2683], ["C", "2a", 0.0409, 0.67, 0.872], ["C", "2a", -0.0085, 0.8794, 0.1101], ["C", "2a", 0.1052, 0.0394, 0.1016], ["C", "2a", 0.1694, 0.0329, 0.5382], ["C", "2a", 0.2249, 0.4123, 0.8593], ["C", "2a", 0.2414, 0.5911, 0.8431], ["C", "2a", 0.3588, 0.9587, 0.5075], ["C", "2a", 0.444, 0.9867, 0.7302], ["H", "2a", -0.0011, 0.3035, 0.1328], ["H", "2a", 0.0633, 0.7564, 0.0974], ["H", "2a", 0.2731, 0.0556, 0.0783], ["H", "2a", 0.3512, 0.3188, 0.8459], ["H", "2a", 0.383, 0.6568, 0.8153], ["Se", "2a", 0.0861, 0.5846, 0.5699], ["Se", "2a", 0.3718, 0.8998, 0.3547], ["S", "2a", 0.1733, 0.0644, 0.6836], ["S", "2a", 0.4254, 0.4097, 0.3811], ["S", "2a", 0.4332, 0.4914, 0.1335]], "relaxed_in": "r²SCAN+rVV10", "starting_structure": "a measured one from the Crystallography Open Database"}, "ground_state": {"method": "r²SCAN+rVV10", "program": "our DFT code", "energy_above_hull_meV_per_atom": 309, "magnetic_order": "antiferromagnetic"}, "notes_on_the_results": {"notes": ["By Löwdin's projections, S1's p orbital along the axis of Vzz holds 0.92 electrons, and the two across it 1.48 each on average; S2's p orbital along the axis of Vzz holds 0.92 electrons, and the two across it 1.48 each on average; S3's p orbital along the axis of Vzz holds 1.06 electrons, and the two across it 1.67 each on average. These counts move charge from anions to cations, so they compare only between sites with like neighbours, and to about 0.03 electron. In our tests such counts followed large changes of a gradient, but not always those of about 10%.", "Where the asymmetry is near 1, Vzz's sign and axis say little."]}, "run_times": {"this_property": ["Our DFT code, r²SCAN+rVV10 single point with electric field gradients (76 atoms, 42 k-points, spin-polarised): 5.4 min on 16 vCPUs (Intel Xeon).", "Our DFT code, r²SCAN+rVV10 single point (76 atoms, 42 k-points, spin-polarised): 6.4 min on 16 vCPUs (Intel Xeon).", "Together these used 3.1 vCPU-hours."]}}